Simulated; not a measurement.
{"formula": "K4LiCe3Se8", "space_group": "R-3m", "property": "band gap", "method": {"name": "HSE06, without phonons or spin–orbit coupling", "program": "dft", "known_error": "We have no test on such magnets, and in our tests on 44 magnetic insulators of 3d metals HSE06 missed the measured gap by 0.7 eV on average."}, "notes": ["Whether the gap is direct is left open, since the calculated cell is nearly 4 copies of a smaller one, whose bands it folds together.", "The remaining notes are on the crystal's structure and ground state.", "r²SCAN leaves the 4f electron of trivalent Ce at the Fermi level, which can make an insulator a metal. A partly filled 4f shell has several states in r²SCAN, and a calculation can end in one that is up to 0.1 eV per atom above the lowest.", "r²SCAN+rVV10 can give a metal moments that are too large, or that the real one lacks, and can choose the wrong order."], "caution": "Some of these results are doubtful; see the notes after them.", "structure": {"cell": {"a": 8.518, "c": 22.465}, "sites": [["K", "3a", 0, 0, 0], ["K", "9e", 0.5, 0, 0], ["Li", "3b", 0, 0, 0.5], ["Ce", "9d", 0.5, 0, 0.5], ["Se", "6c", 0, 0, 0.2378], ["Se", "18h", 0.1633, 0.8367, 0.0984]], "relaxed_in": "r²SCAN+rVV10", "starting_structure": "a calculated one from the Alexandria database"}, "values": {"band_gap_eV": 1.38, "gap_type": null, "least_direct_gap_eV": null, "sizes_of_the_largest_moments_within_atomic_spheres_μB": {"Ce": 0.99}}, "ground_state": {"method": "r²SCAN+rVV10", "program": "dft", "energy_above_hull_meV_per_atom": 27, "band_gap_eV": 0.0, "magnetic_order": "ferromagnetic", "kind_of_order_is_decided_in_this_method": false}, "notes_on_the_results": {"notes": ["HSE06's state is the lower of two that were found with the d or f orbitals filled differently, by 17 meV per atom.", "The structure was relaxed as a metal's, since r²SCAN+rVV10 leaves it no gap.", "The remaining notes are on the crystal's structure and ground state.", "The magnetic order is undecided, since the lowest states are too close to rank with confidence.", "The ground state's Fermi level lies less than 0.1 eV above a gap of about 0.7 eV, with 1 electron between them for every 16 atoms, and less than 0.1 eV below a gap of about 0.4 eV, with 2 holes between them for every 16 atoms."]}, "run_times": {"this_property": ["HSE06 single point with band energies, 3 runs (16 atoms, 50 k-points, spin-polarised): from 25 min (bands at 3 k-points) to 2.7 h (bands at 9 k-points) on 32 vCPUs (Intel Xeon), summing to 5.4 h.", "PBEsol+U single point, 2 runs (16 atoms, 9 k-points, spin-polarised): 29 to 33 s each on 4 vCPUs (Intel Xeon).", "PBEsol+U search for the lowest filling of the orbitals (16 atoms, 9 k-points, spin-polarised, light settings): 80 s on 4 vCPUs (Intel Xeon).", "Together these used 174 vCPU-hours."]}}